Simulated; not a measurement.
{"formula": "HfTiCu2Sn4", "space_group": "P4mm", "property": "electric field gradients and quadrupole couplings", "method": {"name": "r²SCAN", "program": "dft", "known_error": "In our tests on 74 crystals, 83 quadrupole couplings of various elements lay typically 10% from the measured ones, and within 25% four times in five, though small ones can be far off."}, "notes": ["The gradients are for atoms at rest. Vzz is the tensor's principal value of largest size. A coupling is the size of eQVzz/h, for the isotope's tabulated quadrupole moment Q (Stone, IAEA, INDC(NDS)-0833, 2021). A site's number counts its element's sites in the structure's order.", "Spin–orbit coupling is left out, which can move the gradients at and beside Hf and Sn. In our tests it moved some heavy elements' by next to nothing, and Bi's in Bi₂Se₃ by over half.", "The remaining notes are on the crystal's structure and ground state.", "r²SCAN puts grey tin, the reference for Sn, about 0.1 eV per atom too far below white tin, the metal (against the real difference in Mehl et al., arXiv:2010.07168). So a metal's formation energy can be about 0.1 eV too high for each Sn atom, as our fit to measured intermetallics also finds, with a wide scatter. That changes its energy above the hull only where elemental Sn is a competing phase."], "caution": "Some of these results are doubtful; see the notes after them.", "structure": {"cell": {"a": 4.121, "c": 9.039}, "sites": [["Hf", "1a", 0, 0, 0], ["Ti", "1b", 0.5, 0.5, 0.5009], ["Cu", "2c", 0.5, 0, 0.7468], ["Sn", "1a", 0, 0, 0.57], ["Sn", "1b", 0.5, 0.5, 0.9245], ["Sn", "2c", 0.5, 0, 0.2567]], "relaxed_in": "r²SCAN", "starting_structure": "a calculated one from the Open Quantum Materials Database"}, "values": {"sites": {"Hf": {"Vzz_1e21_V_per_m2": -5.64, "asymmetry": 0.0, "isotope": "177Hf", "quadrupole_coupling_size_MHz": 460, "highest_NQR_line_MHz": 98.5}, "Ti": {"Vzz_1e21_V_per_m2": -1.82, "asymmetry": 0.0, "isotope": "49Ti", "quadrupole_coupling_size_MHz": 10.9, "highest_NQR_line_MHz": 2.33}, "Cu": {"Vzz_1e21_V_per_m2": 0.21, "asymmetry": 0.2, "Vzz_axis": "at right angles to c", "isotope": "63Cu", "quadrupole_coupling_size_MHz": 1.11, "highest_NQR_line_MHz": 0.557}, "Sn1": {"Vzz_1e21_V_per_m2": 13.4, "asymmetry": 0.0}, "Sn2": {"Vzz_1e21_V_per_m2": 15.2, "asymmetry": 0.0}, "Sn3": {"Vzz_1e21_V_per_m2": -11.6, "asymmetry": 0.06}}}, "ground_state": {"method": "r²SCAN", "program": "dft", "energy_above_hull_meV_per_atom": 51, "magnetic_order": "none"}, "notes_on_the_results": {"notes": ["At Cu, a coarser mesh of k-points changes the gradient by 9%.", "By Löwdin's projections, Cu's d orbitals hold 9.74 electrons, and dxy + dx²−y² − (dxz + dyz)/2 − dz² is −0.01, with z along the axis of Vzz. These counts move charge from anions to cations, so they compare only between sites with like neighbours, and to about 0.03 electron. A positive imbalance makes Vzz more positive, but uneven p orbitals, which aren't counted, often outweigh it.", "At Hf, Ti, Sn1, Sn2 and Sn3, a coarser mesh of k-points may change the gradient by up to a quarter, or by 0.04 × 10²¹ V/m² where it is small."]}, "run_times": {"this_property": ["r²SCAN single point with electric field gradients (8 atoms, 2,700 k-points): 50 s on 16 vCPUs (Intel Xeon).", "r²SCAN single point with electric field gradients (8 atoms, 1,210 k-points): 2.4 min on 4 vCPUs (Intel Xeon).", "r²SCAN single point (8 atoms, 576 k-points): 2.4 min on 4 vCPUs (Intel Xeon).", "Together these used 33 vCPU-minutes."]}}